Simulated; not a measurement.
{"formula": "Rb2MgAt4", "space_group": "I4/mmm", "property": "refractive index and optical absorption", "method": {"name": "r²SCAN with spin–orbit coupling, by independent particles, with the shift that would give HSE06's gap without the coupling, and without excitons, local fields or phonons", "program": "dft", "known_error": "In our tests it missed 15 measured gaps of compounds of Tl, Pb or Bi by 0.4 eV on average, mostly too low, and eight refractive indices were 4% too high."}, "notes": ["Each transition is smeared by 0.1 eV, which limits how well an onset is placed.", "The remaining notes are on the crystal's structure and ground state.", "Nearly all the compounds of At from which the hull is built are copies of like elements' compounds, so a missing competing phase is likelier than usual.", "Spin–orbit coupling, left out unless a result names it, is strong in At. In our r²SCAN tests it raised four astatides' formation energies by 0.2 eV per At atom, lowered KAtF₄'s by as much, and narrowed the astatides' gaps by up to 0.9 eV.", "The gap in r²SCAN+rVV10 is typically 20 to 30% too narrow, by our tests.", "With spin–orbit coupling a gap in r²SCAN+rVV10 is usually too narrow, so it needn't be nearer the real one than the gap without."], "caution": "The crystal's structure or ground state is in some doubt; see the notes after the results.", "structure": {"cell": {"a": 5.93, "c": 18.498}, "sites": [["Rb", "4e", 0, 0, 0.362], ["Mg", "2a", 0, 0, 0], ["At", "4c", 0, 0.5, 0], ["At", "4e", 0, 0, 0.1631]], "relaxed_in": "r²SCAN+rVV10", "starting_structure": "a guess, made by putting other elements into another crystal's structure, with its cell estimated from like compounds, by learned potentials and a fit to DFT's volumes"}, "values": {"refractive_index_at_long_wavelengths": 2.03, "electronic_permittivity": 4.12, "refractive_index_at_589_nm": 2.24, "birefringence_at_long_wavelengths": 0.003, "birefringence_at_589_nm": 0.005, "abbe_number": null, "onset_of_direct_absorption_at_1_per_μm_eV": 2.17, "onset_above_band_gap_eV": 0.19, "onset_of_direct_absorption_at_10_per_μm_eV": 3.63, "direct_absorption_at_589_nm_per_μm": 0, "efficiency_of_an_ideal_solar_cell_0.5_μm_thick_by_direct_absorption_percent": 17.1}, "ground_state": {"method": "r²SCAN+rVV10", "program": "dft", "energy_above_hull_meV_per_atom": 46, "magnetic_order": "none"}, "notes_on_the_results": {"notes": ["Every transition is moved up by 0.20 eV, which without the coupling would make the least direct gap 2.92 eV, as in HSE06. The coupling narrows r²SCAN's least direct gap by 0.79 eV, to 1.93 eV, which the shift makes 2.13 eV. It narrows r²SCAN's band gap by 0.63 eV, and the same change turns the 2.62 eV in HSE06 into 1.99 eV.", "The polarisations' onsets lie close together: their spread, from where one reaches 1 per μm to where all do, is 0.02 eV.", "Up to 9 eV, the mean ε₂, smoothed, has peaks of 0.96 at 2.8 eV, 5.3 at 5.6 eV and 5.3 at 6.3 eV.", "The mean index rises by 0.0803 from 656 to 486 nm, for an Abbe number of 15.5, which doesn't count, since the crystal absorbs at or near those wavelengths.", "Sunlight (AM1.5G) offers 14.9 mA/cm² above the band gap of 1.99 eV, of which a film 500 nm thick on a mirror, with no reflection at its front, absorbs 11.1. With only the radiative loss of a perfect absorber with that gap, a film's efficiency would be 17.1%.", "Without the coupling, by the same functional and shift, absorption would reach 1 per μm at 2.94 eV, which is 0.32 eV above its band gap of 2.62 eV; the index at 589 nm would be 2.07; the Abbe number would be 12.2; a film's efficiency would be 4.6%.", "The remaining notes are on the crystal's structure and ground state.", "Another structure of this formula, one built by analogy with a form of Rb₂ZnI₄, in space group P2_1/m, lies 42 meV per atom below the crystal."]}, "run_times": {"this_property": ["r²SCAN single point, 2 runs (7 atoms): 4 s (32 k-points) and 9 s (147 k-points) on 4 vCPUs (Intel Xeon).", "r²SCAN single point with band energies, 2 runs (7 atoms, 32 k-points): 9 s (bands at 14 k-points) and 12 s (bands at 40 k-points) on 4 vCPUs (Intel Xeon).", "HSE06 single point with band energies (7 atoms, 32 k-points, bands at 1 k-point): 65 s on 16 vCPUs (AMD EPYC).", "r²SCAN+SOC single point with band energies (7 atoms, 32 k-points, with a search for the band edges): 2.8 min on 16 vCPUs (AMD EPYC).", "r²SCAN+SOC single point with independent-particle optics (7 atoms, 75 k-points, 2,025-point k-mesh for the optics, 108 empty bands): 28 min on 16 vCPUs (AMD EPYC).", "r²SCAN single point with independent-particle optics (7 atoms, 75 k-points, 2,025-point k-mesh for the optics, 54 empty bands): 1.9 min on 16 vCPUs (Intel Xeon).", "r²SCAN single point with independent-particle optics (7 atoms, 75 k-points, 54 empty bands): 2.8 min on 4 vCPUs (AMD EPYC).", "Together these used 9.3 vCPU-hours."]}}